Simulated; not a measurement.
{"formula": "V5S8", "space_group": "C2/m", "property": "a calculation that gave no result", "of": {"calculation": "a search for hops corrected by DFT", "settings": {"ion": "S", "by": "interstitial", "charge": 0, "directions": 1}}, "method": {"name": "a search for hops corrected by DFT, for the crystal as relaxed in r²SCAN", "program": "UPET 0.3.1, and the DFT code"}, "notes": ["The remaining notes are on the crystal's structure and ground state.", "r²SCAN can choose the wrong magnetic order, or give one to a crystal that really has none."], "caution": "The crystal's structure or ground state is in some doubt; see the notes after the results.", "structure": {"cell": {"a": 11.394, "b": 6.846, "c": 8.06, "beta": 134.03}, "sites": [["V", "2a", 0, 0, 0], ["V", "4h", 0, 0.2804, 0.5], ["V", "4i", 0.2776, 0, 0.0348], ["S", "4i", 0.0143, 0, 0.3187], ["S", "4i", 0.4437, 0, 0.6578], ["S", "8j", 0.2101, 0.2457, 0.1675]], "relaxed_in": "r²SCAN", "starting_structure": "a calculated one from the Materials Project"}, "ground_state": {"method": "r²SCAN", "program": "dft", "energy_above_hull_meV_per_atom": 0, "magnetic_order": "antiferromagnetic"}, "notes_on_the_results": {"notes": ["No barrier is given for interstitial S in a neutral cell, since DFT didn't settle the saddle in 10 steps from the learned potential's structure. The search ran in the learned potential PET-OMat, in a supercell of 52 atoms that repeats every 8.2 Å, with the crystal's lattice held. The supercell is neutral, but its interstitial may pass charge to the crystal's bands, and a real one may be charged. As the potential relaxes it in this supercell, without DFT, the interstitial can rest in several forms. Form A is a pair of S atoms 2.03 Å apart that share one S2 site. Form B, which is 0.01 eV higher, is at (0.65, 0.38, 0.34), with 1 V at 2.19 Å and 1 S at 2.06 Å. Form C, which is 0.14 eV higher, is at (0.22, 0.21, 0.35), with 2 V at 2.35 to 2.52 Å and 1 S at 2.04 Å. Form D, which is 0.32 eV higher, is a pair of S atoms 2.02 Å apart that share one S2 site. In r²SCAN, form A is the lowest, and form B is 0.30 eV higher and form C is 0.49 eV higher. Energies are counted from the interstitial's lowest form, and the potential's values, in the same supercell, are in brackets. Those values, all of the potential's other figures below and the lengths of the hops come from structures that the potential relaxed and DFT didn't. The interstitial's hop calculated in r²SCAN is one from form B to form C, of 2.13 Å, with its saddle at 2.50 eV (0.42). DFT's steps broke off before they had settled the saddle at 2.50 eV, so that energy is only the last step's, and is no result. The potential's own energies, on structures that it relaxed and DFT didn't, give 0.42 eV in this supercell. Taken as they stand, DFT's give a path along b at 2.50 eV. That figure comes from a run that broke down, so it is no result. The path also needs 2 other kinds of hop, with lower saddles, which only the potential calculated. For such a defect a potential can be much farther from DFT than for a simple ion in a salt. In the supercell the potential has 0.42 eV for the saddle that limits its own easiest path, and on the same structures, with no atom moved, a second potential, MACE-MPA-0, has 0.31 eV.", "The remaining notes are on the crystal's structure and ground state.", "Only estimates put some other structures of this formula higher, so one may still be lower. They rest partly on a stored DFT result in the DFT code's r²SCAN+rVV10, shifted by a fit to the scale of the DFT code's r²SCAN, and partly on a structure that a learned potential relaxed, and DFT didn't.", "In its magnetic order, a distortion strains the crystal by up to 0.9% and shifts atoms by up to 0.07 Å, which is averaged out in the structure that is given.", "Calculated moments can open a gap as narrow as this crystal's in one that is really a metal, as r²SCAN's do in TaSe₂, though a real gap may also be wider."]}, "run_times": {"this_calculation": ["The learned potential PET-OMat, relaxations and nudged elastic bands for an interstitial's hops, then single points of the smaller cell in MACE-MPA-0 (53 atoms, at least 21 paths, minima and saddles relaxed again with 313 atoms): 2.4 h on 16 vCPUs (AMD EPYC).", "The learned potential PET-OMat, finite-difference Hessian to precondition DFT's steps, 4 runs (53 atoms): 26 to 28 s each on 4 vCPUs (AMD EPYC), summing to 1.8 min.", "r²SCAN single point, 37 runs (53 atoms, 6 k-points, spin-polarised): 16 to 73 s each on 16 vCPUs, summing to 15 min.", "Together these used 43 vCPU-hours."]}}